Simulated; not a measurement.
{"subject": "Segregation of S to the coincidence interface of Cu(111) with bcc Ta(110)", "series": ["Guests at the coincidence interface of Cu(111) with bcc Ta(110), in which the guest changes", "S at the interfaces of Cu (fcc), in which the other material or the faces that meet changes"], "method": "Plane-wave PAW r²SCAN, at a cutoff of 450 eV, with no spin–orbit coupling, zero-point energy or entropy. The periodic cell has 138 sites and one guest for every 0.78 nm² of the interface, 8.8 Å from its images. Its size is fixed, and its second interface, whose atoms are held, is 14.7 Å away across the Cu. The learned potential PET-MAD proposed forms at the interface from 104 starts. r²SCAN relaxed 12 of those forms, mostly the likeliest to be lowest. The perfect crystal, in a cell of 108 sites, was searched likewise. The starts had the guest both on sites and in holes, and an atom that it replaces goes to the perfect crystal. A guest beside a vacancy wasn't tried, and a large one may lie lower there. Nor was it tried on the sites of the Ta or inside that, where it may lie lower. Relaxations ran to 0.015 eV/Å, looser than the program's default, on 5 k-points with a Gaussian smearing of 0.25 eV. Each energy is a single point on 31 k-points, at a smearing of 0.15 eV, with a search for lower electronic states, extrapolated to no smearing. In those the program solves a few k-points and interpolates to the rest, which isn't its default, and the search's trials take a coarser mesh. The other cells' meshes are about as dense. The other methods are such single points on r²SCAN's lowest structures, scaled to their own volume of Cu: PBEsol (360 eV, lengths × 0.9964) and RPBE (360 eV, lengths × 1.0269). Neighbours are an element's atoms up to 1.25 times as far as its nearest. A segregation energy is a form's energy less that of the guest's lowest form in the perfect crystal, so a negative one means that the interface binds it. Whether the guest would dissolve or precipitate isn't tested.", "known_errors": "In our tests on 6 cases at interfaces, twice the area moved the lowest segregation energy by 0.04 eV on average (8% of the mean size, and at most 0.11 eV), and the change in the work of separation by 0.07 eV on average (8% of the mean size, and at most 0.18 eV). Harder searches on other potentials found a form over 0.05 eV lower, in the bulk or at the interface, in none of 20 random cases, and on the faces in 4 of 20. None of those tests had a compound wire or SiO2. ", "lab_check": "Too few measurements could be compared to pass or fail our segregation energies at interfaces. Against the only one, a loosely measured enthalpy at Al's interface with Al₂O₃, r²SCAN bound the guest too weakly, by 57% of the measured size.", "clean_interface": {"method": "r²SCAN", "surface_cells_of_wire_and_partner": [14, 10], "angle_between_their_shortest_lattice_vectors_deg": 10.2, "wire_strain_percent": 0, "partner_principal_strains_percent": [3.1, -2.7], "wire_thickness_A": 14.7, "partner_thickness_A": 9.2, "wire_atoms_in_a_full_layer": 14, "wire_atoms_added_at_the_interface": 0, "wires_outer_layers": [{"atoms": 14, "spacing_from_the_partners_first_layer_A": 2.31}], "pairs_across_the_interface": {"Cu-Ta": {"shortest_A": 2.53, "within_3.62_A": {"pairs_per_nm2": 58.1, "mean_A": 2.99}}}, "work_of_separation_J_m2": 3.49, "work_of_parting_one_layer_within_the_wire_J_m2": 3.08, "found_by": "learned potentials' searches over translations and the number of the wire's atoms, with the lowest forms relaxed in r²SCAN. The orientation and termination were chosen, and the interface was kept sharp."}, "in_the_perfect_crystal": [{"form": "in place of Cu", "r²SCAN": {"site_without_the_guest": {"neighbours": "12 Cu at a mean 2.53 Å", "Voronoi_volume_A3": 11.4}, "guest_to_neighbours_A": {"Cu": [2.55, 2.55, 2.55, 2.56, 2.56, 2.56, 2.56, 2.56, 2.57, 2.57, 2.57, 2.57]}, "guest_Voronoi_volume_A3": 11.9, "largest_move_of_the_host_A": 0.04, "guest_Bader_charge_e": -0.75}}, {"form": "interstitial", "r²SCAN": {"nearest_site_of_the_clean_cell_A": 1.5, "guest_to_neighbours_A": {"Cu": [2.08, 2.12, 2.13, 2.14, 2.16, 2.23]}, "guest_Voronoi_volume_A3": 9.6, "largest_move_of_the_host_A": 0.58, "guest_Bader_charge_e": -0.8, "above_the_lowest_eV": 1.96}}], "at_the_interface": [{"form": "interstitial, 0.9 Å from the plane, towards the Ta", "such_places_per_nm2": 1.29, "r²SCAN": {"nearest_site_of_the_clean_cell_A": 1.64, "guest_to_neighbours_A": {"Ta": [2.28, 2.28, 2.39, 2.39, 2.53], "Cu": [2.4, 2.82]}, "guest_Voronoi_volume_A3": 12.9, "largest_move_of_the_host_A": 0.67, "guest_Bader_charge_e": -1.48, "segregation_energy_eV": -1.47}}, {"form": "interstitial, 0.9 Å from the plane, towards the Ta", "such_places_per_nm2": 1.29, "r²SCAN": {"nearest_site_of_the_clean_cell_A": 1.6, "guest_to_neighbours_A": {"Ta": [2.28, 2.28, 2.39, 2.4, 2.53], "Cu": [2.42, 2.79]}, "guest_Voronoi_volume_A3": 12.9, "largest_move_of_the_host_A": 0.7, "guest_Bader_charge_e": -1.48, "segregation_energy_eV": -1.44}}, {"form": "interstitial, 0.8 Å from the plane, towards the Ta", "such_places_per_nm2": 1.29, "r²SCAN": {"nearest_site_of_the_clean_cell_A": 1.68, "guest_to_neighbours_A": {"Ta": [2.28, 2.28, 2.4, 2.4, 2.56], "Cu": [2.43, 2.74, 2.89]}, "guest_Voronoi_volume_A3": 12.8, "largest_move_of_the_host_A": 0.64, "guest_Bader_charge_e": -1.47, "segregation_energy_eV": -1.42}}, {"form": "interstitial, 0.8 Å from the plane, towards the Ta", "such_places_per_nm2": 1.29, "r²SCAN": {"nearest_site_of_the_clean_cell_A": 1.64, "guest_to_neighbours_A": {"Ta": [2.28, 2.28, 2.4, 2.4, 2.57], "Cu": [2.46, 2.7, 2.87]}, "guest_Voronoi_volume_A3": 12.8, "largest_move_of_the_host_A": 0.68, "guest_Bader_charge_e": -1.47, "segregation_energy_eV": -1.39}}, {"form": "in place of Cu, 0.4 Å from the plane (the roomiest site)", "such_places_per_nm2": 1.29, "r²SCAN": {"site_without_the_guest": {"neighbours": "9 Cu at a mean 2.60 Å and 4 Ta at a mean 2.98 Å", "Voronoi_volume_A3": 13.2}, "guest_off_that_site_A": 0.7, "guest_to_neighbours_A": {"Cu": [2.26, 2.26, 2.76], "Ta": [2.38, 2.49, 2.7, 2.85]}, "guest_Voronoi_volume_A3": 13.9, "largest_move_of_the_host_A": 0.23, "guest_Bader_charge_e": -1.09, "segregation_energy_eV": -1.32}}, {"form": "in place of Cu, 0.4 Å from the plane", "such_places_per_nm2": 1.29, "r²SCAN": {"site_without_the_guest": {"neighbours": "9 Cu at a mean 2.60 Å and 4 Ta at a mean 2.97 Å", "Voronoi_volume_A3": 13.2}, "guest_off_that_site_A": 0.69, "guest_to_neighbours_A": {"Cu": [2.26, 2.27, 2.82], "Ta": [2.38, 2.47, 2.74, 2.79]}, "guest_Voronoi_volume_A3": 13.9, "largest_move_of_the_host_A": 0.26, "guest_Bader_charge_e": -1.1, "segregation_energy_eV": -1.32}}], "lowest_form": {"segregation_energy_eV": {"r²SCAN": -1.47, "PBEsol": -1.49, "RPBE": -1.86}, "agreement": "The methods agree on the sign. In r²SCAN, PBEsol and RPBE the interface binds the guest. They span 0.39 eV, or 21% of the largest."}, "cohesion": {"method": "The cell is parted between its two materials by 13 Å of vacuum, with a dipole correction, and relaxed. The change in the work of separation is the guest's energy on the faces less that in its lowest form at the interface (Rice and Wang's measure), so a positive one strengthens it and a negative one embrittles it. This is ideal brittle parting, with no plasticity, and it matters only as far as the guest gathers there. r²SCAN relaxed 4 of the potential's forms on the faces. The two materials stay joined at the cell's second interface.", "lab_check": "This sort missed its lab check, of the sign of a guest's effect on adhesion. With the guest in the lowest form that counted on either face, r²SCAN (in some cases r²SCAN+rVV10) had the right sign in 12 of 13 cases where it lowers a measured adhesion, and in 6 of 11 where it raises one (3 of 11 before we found values on oxides' faces unsound, and stopped counting them). With the guest kept on the wire's face those were 9 of 13 and 9 of 11. Most of the measurements are loose, and a bare face can be far more reactive than a real one.", "doubts": ["Some of these results are doubtful; see the notes after them."], "with_the_guest_on_the_face_of_the_wire": {"form": "added, 1.6 Å beyond the outermost plane of the face of Cu", "r²SCAN": {"guest_to_neighbours_A": {"Cu": [2.21, 2.21, 2.21]}, "largest_move_of_the_host_A": 0.15, "guest_Bader_charge_e": -0.65, "change_in_work_function_eV": 0.27, "segregation_energy_eV": -2.21}, "change_in_work_of_separation_eV_per_guest": {"r²SCAN": -0.74, "PBEsol": -0.46, "RPBE": -0.14}, "at_this_coverage": {"r²SCAN": {"J_m2": -0.15, "percent_of_the_clean_work": -4.4}}, "agreement": "The methods agree on the sign. In r²SCAN, PBEsol and RPBE it lowers the work of this parting, which isn't the easiest. They span 0.60 eV, or 81% of the largest."}, "with_the_guest_on_the_face_of_the_other_material": {"form": "added, 1.7 Å beyond the outermost plane of the face of Ta", "r²SCAN": {"guest_to_neighbours_A": {"Ta": [2.43, 2.43, 2.78, 2.78]}, "largest_move_of_the_host_A": 0.11, "guest_Bader_charge_e": -1.11, "change_in_work_function_eV": 0.04, "segregation_energy_eV": -4.43}, "change_in_work_of_separation_eV_per_guest": {"r²SCAN": -2.96, "PBEsol": -2.59, "RPBE": -2.3}, "at_this_coverage": {"r²SCAN": {"J_m2": -0.61, "percent_of_the_clean_work": -17.5}}, "agreement": "The methods agree on the sign. In r²SCAN, PBEsol and RPBE it lowers the work of separation of the interface. They span 0.66 eV, or 22% of the largest."}, "notes_on_the_results": {"doubts": ["The clean Cu parts more easily within itself, so this isn't where the joint would break, and its own atoms may also gain by staying on the other face."]}}, "structure": {"about": "The lowest form at the interface, relaxed in r²SCAN, in Å, from the guest outwards. The interface is normal to z.", "cell": [[7.585, 4.379, 0.0], [-2.528, 8.758, 0.0], [0.913, 1.747, 23.986]], "atoms": "S 0.00 0.00 0.00; Ta 2.20 0.57 0.17; Ta -2.19 -0.61 0.07; Ta -0.65 2.30 0.17; Ta 0.75 -2.26 0.27; Cu 0.96 -0.29 -2.18; Ta 0.06 0.00 2.53; Cu -1.50 -0.17 -2.39; Cu -0.19 1.97 -2.37; Cu -0.48 -2.53 -2.04; Cu 2.24 1.94 -2.20; Ta -2.22 1.73 2.53; Ta -0.95 -2.63 2.57; Ta 1.08 2.63 2.53; Cu 2.27 -2.37 -1.99; Cu -2.66 2.03 -1.99; Ta 2.33 -1.76 2.59; Cu 3.50 -0.18 -2.09; Ta 2.62 3.19 0.18; Ta -2.56 -3.25 0.24; Ta -3.95 1.41 0.25; Ta 3.99 -1.41 0.27; Ta -3.28 -0.89 2.58; Cu -2.89 -2.30 -2.16; Cu -0.26 0.49 -4.34; Ta 3.39 0.86 2.63; Cu -3.99 -0.14 -2.12; Cu 0.92 -1.75 -4.13; Cu 1.08 4.06 -2.16; Cu 2.23 0.48 -4.22; Ta -0.31 -4.82 0.29; Cu -1.57 -1.71 -4.25; Ta 0.39 4.85 0.24; Cu 1.11 -4.54 -1.92; Ta -1.57 -0.44 4.84; Cu -2.84 0.54 -4.26; Ta 1.72 0.43 4.87; Cu 1.01 2.71 -4.32; Ta -1.21 4.37 2.57; Cu -1.58 2.71 -4.20; Ta -0.56 2.18 4.83; Cu -1.65 -4.71 -1.99; Ta 0.70 -2.18 4.90; Cu 3.47 -1.70 -4.13; Cu -0.32 -3.93 -4.09; Cu 2.22 -3.89 -4.12; Cu -4.09 -1.66 -4.24; Ta -1.93 -5.27 2.62; Ta 2.05 5.26 2.59; Ta -2.57 -3.08 4.89; Ta -3.83 1.32 4.86; Ta 2.72 3.06 4.85; Cu -2.83 -3.88 -4.15; Cu -0.32 -0.98 -6.30; Ta 3.99 -1.33 4.93; Cu 0.97 1.23 -6.34; Cu -1.59 1.24 -6.29; Cu 2.18 -0.98 -6.22; Cu 2.23 4.88 -4.21; Ta 0.44 4.81 4.88; Ta -0.30 -4.81 4.90; Cu 2.21 6.25 -2.07; Cu -2.84 -0.95 -6.29; Cu 0.90 -3.18 -6.19; Cu -0.34 3.42 -6.26; Ta 0.07 0.03 7.14; Cu -1.60 -3.17 -6.24; Cu 3.47 1.23 -6.26; Cu -1.58 -6.09 -4.11; Cu 2.22 3.43 -6.32; Cu -4.14 1.24 -6.26; Ta -2.17 1.74 7.11; Ta 1.10 2.62 7.13; Ta -0.93 -2.60 7.21; Cu 3.43 -3.16 -6.21; Ta 2.35 -1.77 7.19; Ta -3.22 -0.88 7.11; Ta 3.34 0.86 7.15; Cu -0.36 -5.36 -6.21; Cu 0.91 -0.23 -8.36; Ta -1.16 4.36 7.16; Cu -1.61 -0.22 -8.36; Cu -0.35 1.96 -8.34; Cu -0.37 -2.43 -8.32; Cu -2.88 -5.35 -6.20; Cu 2.13 -2.43 -8.26; Cu 2.19 1.97 -8.37; Cu 3.41 -0.23 -8.28; Cu -2.90 1.95 -8.30; Ta 2.13 5.22 7.16; Cu -2.88 -2.41 -8.32; Ta -1.91 -5.28 7.22; Cu -4.13 -0.22 -8.35; Cu 0.89 4.14 -8.30; Cu -0.70 1.60 9.35; Cu 0.87 -4.62 -8.27; Cu -1.88 -0.59 9.33; Cu 0.55 -0.80 9.54; Cu -1.65 -4.62 -8.27; Cu 1.76 1.42 9.41; Cu 3.02 -0.63 9.51; Cu -3.52 1.42 9.33; Cu 1.64 -2.94 9.52; Cu 0.43 3.80 9.43; Cu -0.78 -2.94 9.72; Cu -2.24 3.59 9.42; Cu 2.90 3.61 9.35; Cu -0.38 0.50 -10.43; Cu 4.40 1.60 9.41; Cu 0.87 -1.69 -10.39; Cu 2.15 0.51 -10.42; Cu -1.65 -1.67 -10.40; Cu 0.89 2.68 -10.40; Cu -1.66 2.67 -10.34; Cu -2.90 0.50 -10.41; Cu 3.37 -1.70 -10.30; Cu -0.41 -3.90 -10.34; Cu -2.92 -6.81 -8.27; Cu -2.15 -5.02 9.73; Cu 2.11 -3.90 -10.30; Cu -4.16 -1.67 -10.44; Cu 1.60 5.99 9.57; Cu -2.94 -3.86 -10.33; Cu 0.50 0.78 11.50; Cu 2.13 4.86 -10.34; Cu -2.03 0.81 11.42; Cu -0.78 -1.39 11.60; Cu 1.76 -1.44 11.60; Cu -0.78 2.97 11.49; Cu 3.04 0.81 11.54; Cu 1.75 2.96 11.48; Cu -3.28 -1.36 11.46; Cu -1.68 -6.09 -10.31; Cu 0.49 -3.65 11.64; Cu -2.06 -3.58 11.70; Cu -3.32 2.93 11.59; Cu 4.24 -1.42 11.69; Cu 0.47 5.14 11.60; Cu 2.99 5.15 11.50"}, "run_times": ["relaxations with the learned potential PET-MAD, which propose the guest's sites, 3 runs (108 to 138 atoms): 130 to 311 s each on 16 vCPUs (AMD EPYC, Intel Xeon).", "r²SCAN relaxation, 22 runs (108 to 139 atoms): 79 to 1,749 s each on 8 vCPUs (AMD EPYC, Intel Xeon).", "r²SCAN single point, with a search for lower electronic states, in the DFT code (108 atoms): 354 s on 16 vCPUs (AMD EPYC).", "r²SCAN single point, with a search for lower electronic states, in the DFT code, 11 runs (108 to 139 atoms): 29 to 103 s each on one H200.", "PBEsol stresses of the perfect crystal, for its lattice, in the DFT code (1 atoms): 4 s on 16 vCPUs (AMD EPYC).", "PBEsol single point, with a search for lower electronic states, in the DFT code, 2 runs (108 atoms): 319 to 324 s each on 8 vCPUs (AMD EPYC).", "RPBE stresses of the perfect crystal, for its lattice, in the DFT code (1 atoms): 5 s on 16 vCPUs (AMD EPYC).", "RPBE single point, with a search for lower electronic states, in the DFT code, 2 runs (108 atoms): 350 to 466 s each on 8 vCPUs (AMD EPYC).", "PBEsol single point, with a search for lower electronic states, in the DFT code, 3 runs (139 atoms): 31 to 37 s each on one H200.", "PBEsol single point, with a search for lower electronic states, in the DFT code, 2 runs (138 atoms): 29 to 37 s each on one H100.", "RPBE single point, with a search for lower electronic states, in the DFT code, 4 runs (138 to 139 atoms): 34 to 48 s each on one H200.", "RPBE single point, with a search for lower electronic states, in the DFT code (138 atoms): 28 s on one H100.", "r²SCAN relaxation, 6 runs (138 to 139 atoms): 17 to 21 s each on one H200.", "r²SCAN single point, with a search for lower electronic states, in the DFT code (138 atoms): 87 s on one H100."]}